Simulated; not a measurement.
{"formula": "Ni12PtGe3", "space_group": "P4/mmm", "property": "magnetic ground state among collinear orders", "method": {"name": "r²SCAN", "program": "dft", "known_error": "On metals of V to Ni other than oxides and halides in our tests, it told rightly whether a magnet has a net moment or is an antiferromagnet in 82 of 96, made strong magnets' net moments 14% too large on average, and gave moments to 13 of 22 that have no magnetic order. Its competing phases and elements may have used any of our builds. Put on one zero, their energies agreed within 0.13 meV per atom in nine of ten, but about one magnetic run in fifty ended in another state."}, "notes": ["The moments are spins alone, and a site's is that within a sphere whose radius is about 0.4 of its atom's shortest bond.", "A label such as Ni1 counts that element's sites, in the structure's order.", "The values with spin–orbit coupling rest on a further run, with no atom moved and the spins started along c. All the others leave it out.", "Moments that are too large can reverse the polarisation's sign, as they do in iron.", "In our tests r²SCAN made most magnetic metals' net moments too large, a few by over half. A weak moment can be several times too large, and even a large one may not be real."], "caution": "Some of these results are doubtful; see the notes after them.", "values": {"magnetic_order": "ferromagnetic", "kind_of_order_is_decided_in_this_method": false, "net_moment_μB_per_formula_unit": 4.03, "magnetisation_T": 0.26, "site_moments_μB": {"Ni1": 0.66, "Ni2": 0.15, "Ni3": 0.32, "Ni4": 0.56, "Ni5": 0.1, "Pt": 0.34}, "spin_polarisation_at_fermi_level_percent": -67, "with_spin_orbit": {"sizes_of_spin_moments_μB": {"Ni": {"from": 0.08, "to": 0.61}, "Pt": 0.32}, "net_spin_moment_μB_per_formula_unit": 3.82}, "without_it_on_the_same_k_points": {"sizes_of_spin_moments_μB": {"Ni": {"from": 0.08, "to": 0.66}, "Pt": 0.33}, "net_spin_moment_μB_per_formula_unit": 3.96}, "list_of_orders": [{"order": "parallel spins", "energy_meV_per_magnetic_atom": 0}, {"order": "spins opposed in none of the Ni4–Ni4 pairs at 2.52 Å, none of the Ni1–Ni1 pairs at 3.56 Å and all of the Ni3–Ni3 pairs at 6.98 Å", "energy_meV_per_magnetic_atom": 1.8}, {"order": "spins opposed in half of the Ni1–Ni1 pairs at 3.56 Å and none of the Ni3–Ni3 pairs at 6.98 Å (0.2 to 0.6 μB on only 5/7 of the Ni and no moment on Pt)", "energy_meV_per_magnetic_atom": 15.0}]}, "structure": {"cell": {"a": 3.565, "c": 14.179}, "sites": [["Ni", "1a", 0, 0, 0], ["Ni", "1b", 0, 0, 0.5], ["Ni", "2g", 0, 0, 0.2537], ["Ni", "4i", 0, 0.5, 0.1298], ["Ni", "4i", 0, 0.5, 0.3763], ["Pt", "1c", 0.5, 0.5, 0], ["Ge", "1d", 0.5, 0.5, 0.5], ["Ge", "2h", 0.5, 0.5, 0.2526]], "relaxed_in": "r²SCAN", "starting_structure": "a calculated one from the Alexandria database"}, "ground_state": {"method": "r²SCAN", "program": "dft", "energy_above_hull_meV_per_atom": 34}, "notes_on_the_results": {"notes": ["By their coarse meshes of k-points, the list's energies can be several meV off.", "The polarisation is averaged over about 0.1 eV, and is negative since it favours the minority spin.", "The magnetic order is undecided, since the lowest states are too close to rank with confidence. One of them has opposed spins and no net moment, and the values are for another.", "This is the lowest state found from 15 collinear starts. The list's distances and energies, per magnetic atom, are from rougher runs with fewer k-points, on the structure relaxed from parallel spins. With the full k-points, and relaxed only where that promised a gain, the best other state lies 2.0 meV per magnetic atom higher. The list leaves out further states, from +19.7 up. The atoms that count as magnetic here are 5/12 of the Ni and all of the Pt."]}}